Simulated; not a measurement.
{"formula": "Ti3GeCN", "space_group": "P-3m1", "property": "relaxed structure and formation energy", "method": {"name": "r²SCAN", "program": "dft", "known_error": "On alloys and other crystals with few anions or none in our tests, it missed measured formation enthalpies by 0.05 eV per atom and volumes by 1.5% on average. Its competing phases and elements may have used any of our builds. Put on one zero, their energies agreed within 0.13 meV per atom in nine of ten, but about one magnetic run in fifty ended in another state."}, "notes": ["A learned potential took the relaxation's first steps, and DFT finished it. No distortion of lower symmetry was looked for, except any that an order of spins or orbitals brings, so the crystal may be unstable against one.", "The hull is built from a list of measured and predicted phases of these elements, in the same method. Most of those were relaxed by a learned potential and then loosely by DFT, which in a few left the potential's cell as it was.", "In our tests the cohesive energies of 22 transition metals missed by 0.4 eV per atom on average, and a compound carries its elements' errors in proportion.", "The states at the Fermi level are averaged over about 0.1 eV.", "A label such as Ti1 counts that element's sites, in the structure's order.", "Our list of phases has no other structure of this formula, so none was compared."], "values": {"formation_energy_eV_per_atom": -1.223, "energy_above_hull_meV_per_atom": 19, "cohesive_energy_eV_per_atom": 6.28, "band_gap_eV": 0.0, "states_at_fermi_level_per_eV_per_atom": 0.34, "unenhanced_sommerfeld_coefficient_mJ_per_K2_per_mol_of_atoms": 0.8, "density_g_per_cm3": 5.62, "volume_Å3_per_atom": 11.93, "magnetic_order": "none", "dimensions_of_bonding": 3, "is_polar": false, "nearest_neighbours_Å": {"Ti–C": 2.08, "Ti–N": 2.1, "Ti–Ge": 2.71}, "neighbours": {"Ti1": "6 N at 2.14 Å and 12 Ti (6 at 2.94 and 6 at 3.05 Å) [TiN₆ octahedron]", "Ti2": "6 C at 2.18 Å and 12 Ti (6 at 2.97 and 6 at 3.05 Å) [TiC₆ octahedron]", "Ti3": "3 N at 2.10 Å, 3 Ge at 2.71 Å and 9 Ti (3 at 2.94 and 6 at 3.05 Å)", "Ti4": "3 C at 2.08 Å, 3 Ge at 2.73 Å and 9 Ti (3 at 2.97 and 6 at 3.05 Å)", "Ge": "6 Ti (3 at 2.71 and 3 at 2.73 Å) and 6 Ge at 3.05 Å [anticuboctahedron]", "C": "6 Ti (3 at 2.08 and 3 at 2.18 Å) [CTi₆ octahedron]", "N": "6 Ti (3 at 2.10 and 3 at 2.14 Å) [NTi₆ octahedron]"}, "lowest_mixture_of_other_formulas": [{"formula": "Ti5Ge2C3", "space_group": "R-3m", "share_of_atoms": 0.457, "formation_energy_eV_per_atom": -0.928, "structure_is_from": "our own calculations"}, {"formula": "Ti6CN5", "space_group": "C2/m", "share_of_atoms": 0.355, "formation_energy_eV_per_atom": -1.805, "structure_is_from": "Alexandria"}, {"formula": "Ti5Ge3N", "space_group": "P6_3/mcm", "share_of_atoms": 0.169, "formation_energy_eV_per_atom": -1.053, "structure_is_by_analogy": true}, {"formula": "Ge", "share_of_atoms": 0.019}], "energy_above_that_mixture_meV_per_atom": 19}, "structure": {"cell": {"a": 3.048, "c": 17.794}, "sites": [["Ti", "1a", 0, 0, 0], ["Ti", "1b", 0, 0, 0.5], ["Ti", "2d", "1/3", "2/3", 0.1325], ["Ti", "2d", "1/3", "2/3", 0.3657], ["Ge", "2c", 0, 0, 0.2485], ["C", "2d", "1/3", "2/3", 0.5723], ["N", "2d", "1/3", "2/3", 0.9314]], "relaxed_in": "r²SCAN", "before_relaxation": {"source": "a calculated one from the Open Quantum Materials Database", "space_group": "P-3m1", "cell": {"a": 3.052, "c": 17.856}, "sites": [["Ti", "1a", 0, 0, 0], ["Ti", "1b", 0, 0, 0.5], ["Ti", "2d", "1/3", "2/3", 0.1324], ["Ti", "2d", "1/3", "2/3", 0.366], ["Ge", "2c", 0, 0, 0.2489], ["C", "2d", "1/3", "2/3", 0.5716], ["N", "2d", "1/3", "2/3", 0.931]]}}, "notes_on_the_results": {"notes": ["Through its 0 to 6 C and 0 to 6 N, each Ti shares edges with 3 to 12 Ti, and corners with 6 to 9 Ti (Ti–N/C–Ti 93 to 178°). That count leaves out Ge.", "The formation energy is relative to ω-Ti (lower in r²SCAN than its usual form), diamond Ge, graphite and N₂ molecules.", "No lower state came from starting with parallel or opposed spins. The first, coarse run had moments, which died in the relaxation."]}, "run_times": {"relaxation_and_ground_state": ["The learned potential PET-MAD, first guess at the structure, which DFT may not use (12 atoms): 8 s on 4 vCPUs (Intel Xeon).", "r²SCAN single point, 7 runs (12 atoms): from 13 s (288 k-points, light settings) to 29 s (288 k-points, spin-polarised, light settings) on 4 vCPUs, summing to 2.5 min.", "r²SCAN single point, 3 runs (24 atoms, 144 k-points, spin-polarised, light settings): 11 to 18 s each on 16 vCPUs (AMD EPYC), summing to 46 s.", "r²SCAN relaxation, 2 runs (12 atoms, 288 k-points, spin-polarised, 7 steps): 16 to 17 s each on 16 vCPUs (AMD EPYC).", "r²SCAN single point with band energies (12 atoms, 441 k-points, bands at 192 k-points): 11 s on 16 vCPUs (AMD EPYC).", "Together these used 34 vCPU-minutes."]}}